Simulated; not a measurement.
{"material": "amorphous Sn₇₀In₂₄Ga₆ oxide", "family": "amorphous oxide semiconductors", "design": {"base": "Sn", "second": "In", "second_percent": 24, "third": "Ga", "third_percent": 6, "fourth": null, "fourth_percent": 0}, "nominal_atomic_percent": {"Ga": 2.11, "In": 8.42, "O": 64.91, "Sn": 24.56}, "method": "One cell of this glass, which learned potentials quenched from the melt and DFT then relaxed. One cell's values scatter about the glass's. Springs kept the hot anions from pairing. So fast a quench leaves more disorder than a real glass has, and the composition may really crystallise or unmix. VASP then calculated the cells in r²SCAN+rVV10 at one k-point, without spin. A cell counts as relaxed if no force is over 0.15 eV/Å. A learned potential proposes how the ions follow a strain or a field, and directions in which it slides are pinned. That can leave one cell's modulus a fifth too high. The moduli are Voigt's averages, an upper bound. Neighbours are counted within 1.32 times the cation's usual distance to its three nearest anions, and their means are over the cations. The mean bond length averages each kind of bond's median. The formation energy is from the elements' crystals and molecules, whose runs had their own cutoff and k-meshes, with no correction. The electrons' responses are plain r²SCAN's. ε∞ is from our DFT code, by perturbation theory on a 3×3×3 mesh, with the cells as VASP had relaxed them. The ions' part of κ is VASP's, with Born charges from a finite field at one k-point. The spectrum is VASP's, of independent electrons on a 3×3×3 mesh, with the empty bands raised by HSE06's shift. Tauc's line is fitted where α is 30,000 to 200,000 per cm, and no gap is given where it ends well below the cells' lowest transitions. The index is at 633 nm, from our DFT code's ε∞, with that spectrum's dispersion.", "check_against_measurements": {"summary": "Against measurements on dense films and bulk glasses of oxides and oxynitrides, this method's mean error, and its root-mean-square error in a change, were: density 1% low and 5% (45 cases); Young's modulus 18% low and 21% (29 cases); index 1% high and 3% (34 cases); dielectric constant κ 3% low and 37% (76 cases); Tauc gap 13% low and 23% (31 cases, and 1 with no value). Over amorphous materials of all sorts, they were 1% high and 2% for 50 bond lengths, and 1% high and 13% for 53 coordination numbers. No formation energy or thermal conductivity was compared. Those cases had ε∞ from VASP's finite field at one k-point, so the index and κ with our DFT code's ε∞ haven't been compared with measurements.", "properties": {"density": {"bar": "met", "least_change_taken_as_resolved": "12%"}, "Young's modulus": {"bar": "missed, with an error in a change of 21% (23% among films), against a bar of 11% and 64% for predicting no change", "least_change_taken_as_resolved": "26%"}, "refractive index": {"bar": "missed, with an error in a change of 4.1% among films, against a bar of 3.5% and 19% for predicting no change", "least_change_taken_as_resolved": "7%"}, "dielectric constant κ": {"bar": "missed, with an error in a change of 37% (45% among films), against a bar of 15% and 90% for predicting no change", "least_change_taken_as_resolved": "57%"}, "mean bond length": {"bar": "missed, with an error in a change of 2.7% among films, against a bar of 2% and 22% for predicting no change", "least_change_taken_as_resolved": "4%"}, "mean coordination number": {"bar": "missed, with an error in a change of 13% (15% among films), against a bar of 10% and 69% for predicting no change", "least_change_taken_as_resolved": "17%"}}}, "atoms_in_the_cell": {"Ga": 2, "In": 8, "O": 63, "Sn": 24}, "density_g_per_cm3": 6.634, "youngs_modulus_gpa": 118.763, "mean_coordination": 5.882, "mean_bond_length_angstrom": 2.085, "formation_energy_ev_per_atom": -1.762, "static_dielectric_constant": 15.262, "refractive_index": 2.164, "bulk_modulus_gpa": 121.01, "shear_modulus_gpa": 44.433, "electronic_dielectric_constant": 4.409, "hse06_gap_between_levels_at_gamma_ev": 2.081, "failures": [], "structure_from_the_learned_potential": {"cubic_cell_side_angstrom": 10.725, "positions_angstrom": {"Ga": [[5.102, 10.347, 5.171], [10.653, 7.706, 10.297]], "In": [[1.22, 2.541, 2.559], [10.0, 8.148, 5.039], [9.763, 0.122, 9.747], [3.716, 7.402, 10.272], [8.596, 8.292, 8.082], [4.958, 7.954, 7.352], [8.096, 7.588, 2.24], [8.738, 3.995, 1.415]], "O": [[5.27, 1.419, 4.554], [4.698, 9.058, 9.252], [7.088, 7.24, 0.382], [4.75, 8.405, 1.086], [9.609, 8.868, 3.167], [7.856, 5.978, 5.208], [4.872, 2.678, 0.453], [10.206, 9.532, 0.676], [2.854, 0.046, 1.085], [0.825, 6.007, 9.637], [0.38, 7.153, 1.27], [1.556, 1.952, 7.356], [8.654, 1.335, 0.591], [2.332, 8.215, 3.037], [5.006, 5.914, 6.54], [7.913, 9.714, 9.497], [4.644, 10.149, 3.283], [7.469, 9.54, 1.691], [10.673, 3.663, 1.174], [0.077, 3.534, 4.087], [6.756, 7.385, 8.248], [2.033, 1.79, 4.831], [8.13, 0.577, 4.0], [3.361, 2.383, 2.726], [0.971, 9.155, 5.748], [8.368, 3.415, 3.355], [0.05, 6.351, 4.413], [6.331, 0.042, 6.644], [2.314, 6.814, 5.977], [1.984, 8.708, 10.554], [3.721, 1.29, 9.024], [9.016, 1.05, 7.976], [1.817, 4.819, 2.672], [4.423, 3.074, 6.614], [3.079, 7.034, 8.252], [4.938, 8.52, 5.358], [3.739, 0.267, 6.282], [5.147, 5.658, 9.713], [8.035, 4.846, 8.141], [10.48, 1.011, 5.728], [4.065, 6.332, 3.741], [2.131, 3.4, 0.231], [7.621, 2.29, 5.99], [5.613, 3.969, 4.164], [9.124, 6.647, 9.541], [6.411, 1.764, 2.15], [1.179, 4.555, 7.273], [6.579, 2.228, 8.731], [10.181, 3.408, 9.006], [2.649, 4.394, 5.172], [2.203, 9.762, 7.904], [8.922, 5.751, 2.486], [1.026, 0.892, 9.842], [0.354, 0.497, 2.464], [10.579, 8.859, 8.802], [7.333, 4.019, 10.721], [9.615, 4.011, 6.383], [6.345, 7.342, 3.366], [10.288, 7.01, 7.05], [3.136, 4.015, 8.726], [5.604, 0.28, 0.205], [3.124, 5.823, 0.675], [8.628, 9.176, 6.192]], "Sn": [[6.731, 1.986, 0.061], [3.979, 4.237, 10.517], [8.522, 0.426, 6.047], [6.932, 2.319, 4.021], [1.455, 2.765, 9.157], [2.065, 6.171, 4.079], [9.063, 10.653, 2.244], [3.176, 5.155, 7.049], [5.901, 5.892, 4.725], [10.185, 5.311, 8.192], [4.516, 0.95, 1.88], [0.645, 3.015, 5.893], [9.317, 4.92, 4.371], [1.148, 5.301, 0.869], [3.851, 2.85, 4.674], [1.697, 0.246, 6.23], [7.125, 5.888, 9.62], [6.381, 9.15, 10.696], [2.79, 10.433, 9.736], [1.267, 9.368, 1.728], [5.028, 1.409, 7.525], [4.488, 8.174, 3.059], [1.382, 7.986, 7.409], [8.332, 2.93, 7.793]]}}, "structure_relaxed_by_dft": {"cubic_cell_side_angstrom": 10.715, "positions_angstrom": {"Ga": [[5.102, 10.337, 5.163], [10.648, 7.706, 10.288]], "In": [[1.231, 2.538, 2.532], [9.973, 8.125, 5.035], [9.75, 0.118, 9.736], [3.707, 7.386, 10.263], [8.58, 8.283, 8.077], [4.94, 7.95, 7.342], [8.116, 7.581, 2.216], [8.73, 3.977, 1.407]], "O": [[5.262, 1.421, 4.556], [4.674, 9.065, 9.239], [7.077, 7.23, 0.379], [4.742, 8.391, 1.08], [9.613, 8.864, 3.164], [7.869, 5.985, 5.196], [4.868, 2.681, 0.456], [10.186, 9.521, 0.672], [2.85, 0.038, 1.088], [0.823, 6.0, 9.641], [0.375, 7.157, 1.29], [1.546, 1.958, 7.355], [8.649, 1.347, 0.596], [2.345, 8.208, 3.031], [5.005, 5.909, 6.533], [7.898, 9.709, 9.491], [4.641, 10.139, 3.275], [7.462, 9.538, 1.692], [10.664, 3.657, 1.158], [0.068, 3.497, 4.065], [6.733, 7.385, 8.248], [2.046, 1.78, 4.831], [8.127, 0.584, 3.997], [3.365, 2.385, 2.722], [0.958, 9.154, 5.732], [8.337, 3.434, 3.349], [0.065, 6.334, 4.427], [6.324, 0.032, 6.649], [2.344, 6.842, 5.963], [1.97, 8.688, 10.549], [3.697, 1.302, 9.024], [9.01, 1.051, 7.972], [1.81, 4.821, 2.681], [4.411, 3.073, 6.616], [3.062, 7.023, 8.249], [4.959, 8.5, 5.341], [3.734, 0.244, 6.288], [5.133, 5.65, 9.7], [8.023, 4.841, 8.127], [10.469, 1.01, 5.731], [4.077, 6.316, 3.723], [2.139, 3.369, 0.258], [7.602, 2.288, 5.991], [5.615, 3.974, 4.167], [9.113, 6.636, 9.536], [6.407, 1.759, 2.152], [1.171, 4.592, 7.228], [6.572, 2.221, 8.726], [10.183, 3.404, 9.001], [2.648, 4.4, 5.165], [2.182, 9.76, 7.899], [8.943, 5.743, 2.467], [1.024, 0.866, 9.842], [0.356, 0.496, 2.464], [10.563, 8.862, 8.785], [7.32, 4.018, 10.703], [9.603, 3.995, 6.369], [6.363, 7.328, 3.343], [10.274, 7.002, 7.043], [3.109, 4.016, 8.73], [5.593, 0.279, 0.197], [3.114, 5.814, 0.685], [8.615, 9.169, 6.188]], "Sn": [[6.722, 1.984, 0.064], [3.966, 4.233, 10.516], [8.516, 0.427, 6.042], [6.923, 2.321, 4.024], [1.459, 2.732, 9.177], [2.076, 6.183, 4.074], [9.053, 10.65, 2.25], [3.174, 5.15, 7.047], [5.909, 5.899, 4.72], [10.183, 5.304, 8.184], [4.51, 0.949, 1.875], [0.658, 3.023, 5.878], [9.324, 4.911, 4.355], [1.139, 5.305, 0.883], [3.85, 2.861, 4.665], [1.69, 0.251, 6.226], [7.112, 5.876, 9.607], [6.372, 9.142, 10.688], [2.801, 10.407, 9.732], [1.259, 9.354, 1.733], [5.017, 1.407, 7.526], [4.505, 8.162, 3.052], [1.378, 7.985, 7.389], [8.327, 2.928, 7.782]]}}, "run_times": ["r²SCAN response to a field in our DFT code, 4 runs (97 atoms): 27 to 36 s each on one H100."]}